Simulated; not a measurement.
{"series": "Ions by the loss of Cl from MCpCl2, in the gas", "what_changes": "the central atom, M", "about": "These values are gathered from the members' own records, and the series may have further members that aren't given here. A pair of members is compared in the methods that have both. The methods disagree on it if two put it in opposite orders, each by more than any stated margin, and it's otherwise too close to tell if one is within that margin. Signs are counted likewise. A percentage is null where the mean size is within the margin. Agreement between methods doesn't show that they're right.", "quantities": [{"quantity": "the threshold at 0 K of dissociative attachment, with the electron on what is lost, in eV", "methods_and_checks": ["A threshold is the least energy that an electron has to bring for the parts at rest, with no barrier or resonance calculated, and a negative one means that the step gives out energy. Single points in PySCF, in a triple-zeta basis with diffuse functions (quadruple zeta for CCSD(T)), on ωB97X-D3(BJ) structures, with a shared spin–orbit shift and, unless the value is vertical, zero-point energy. A member may never have been made. Each ion has the lowest form that any start reached. Other isomers weren't searched for, and may lie lower. Thresholds of attachment aren't checked against measurements."], "members": [{"member": "e⁻ + TiCpCl2 → TiCpCl + Cl⁻", "ωB97M-V": 0.78, "PBE0-D3(BJ)": 0.89, "r²SCAN-D4": 1.02, "B2GP-PLYP-D3(BJ)": 0.98, "CCSD(T)": 1.03}, {"member": "e⁻ + ZrCpCl2 → ZrCpCl + Cl⁻", "ωB97M-V": 1.59, "PBE0-D3(BJ)": 1.54, "r²SCAN-D4": 1.54, "B2GP-PLYP-D3(BJ)": 1.66, "CCSD(T)": 1.62}, {"member": "e⁻ + HfCpCl2 → HfCpCl + Cl⁻", "note": "The methods disagree on the spin of HfCpCl: the triplet is lower in r²SCAN-D4, by up to 0.03 eV. The relaxed HfCpCl is taken as the singlet in every method. In ωB97M-V, HfCpCl is a mixture of spins (⟨S²⟩ is 0.45, against 0.00 for a pure singlet), and no energy is corrected for that.", "ωB97M-V": 1.59, "PBE0-D3(BJ)": 1.72, "r²SCAN-D4": 1.8, "B2GP-PLYP-D3(BJ)": 1.78, "CCSD(T)": 1.69}, {"member": "e⁻ + MoCpCl2 → MoCpCl + Cl⁻", "ωB97M-V": 0.31, "PBE0-D3(BJ)": 0.39, "r²SCAN-D4": 0.46, "B2GP-PLYP-D3(BJ)": 0.28, "CCSD(T)": 0.31}, {"member": "e⁻ + BCpCl2 → BCpCl + Cl⁻", "ωB97M-V": 1.42, "PBE0-D3(BJ)": 1.26, "r²SCAN-D4": 1.23, "B2GP-PLYP-D3(BJ)": 1.52, "CCSD(T)": 1.58}, {"member": "e⁻ + AlCpCl2 → AlCpCl + Cl⁻", "ωB97M-V": 1.33, "PBE0-D3(BJ)": 1.2, "r²SCAN-D4": 1.18, "B2GP-PLYP-D3(BJ)": 1.29, "CCSD(T)": 1.32}, {"member": "e⁻ + GaCpCl2 → GaCpCl + Cl⁻", "ωB97M-V": 0.5, "PBE0-D3(BJ)": 0.57, "r²SCAN-D4": 0.56, "B2GP-PLYP-D3(BJ)": 0.64, "CCSD(T)": 0.63}, {"member": "e⁻ + InCpCl2 → InCpCl + Cl⁻", "ωB97M-V": 0.11, "PBE0-D3(BJ)": 0.08, "r²SCAN-D4": 0.02, "B2GP-PLYP-D3(BJ)": 0.11, "CCSD(T)": 0.13}, {"member": "e⁻ + SiCpCl2 → SiCpCl + Cl⁻", "ωB97M-V": -1.17, "PBE0-D3(BJ)": -0.9, "r²SCAN-D4": -0.81, "B2GP-PLYP-D3(BJ)": -0.98, "CCSD(T)": -0.97}], "agreement": {"margin": 0.05, "all methods": {"on_each_member's_sign": {"agree": 8, "disagree": 0, "too_close_to_tell": 1}, "on_each_pair's_order": {"agree": 33, "disagree": 0, "too_close_to_tell": 3}}, "PBE0-D3(BJ) against ωB97M-V": {"on_each_member's_sign": {"agree": 9, "disagree": 0}, "on_each_pair's_order": {"agree": 35, "disagree": 0, "too_close_to_tell": 1}, "mean_difference": 0.0322, "mean_absolute_difference_as_percent_of_the_mean_size": 11.7, "mean_absolute_difference_in_changes_between_members_as_percent_of_their_mean_size": 15.8}, "r²SCAN-D4 against ωB97M-V": {"on_each_member's_sign": {"agree": 8, "disagree": 0, "too_close_to_tell": 1}, "on_each_pair's_order": {"agree": 34, "disagree": 0, "too_close_to_tell": 2}, "mean_difference": 0.06, "mean_absolute_difference_as_percent_of_the_mean_size": 17.0, "mean_absolute_difference_in_changes_between_members_as_percent_of_their_mean_size": 22.5}, "B2GP-PLYP-D3(BJ) against ωB97M-V": {"on_each_member's_sign": {"agree": 9, "disagree": 0}, "on_each_pair's_order": {"agree": 35, "disagree": 0, "too_close_to_tell": 1}, "mean_difference": 0.0911, "mean_absolute_difference_as_percent_of_the_mean_size": 10.9, "mean_absolute_difference_in_changes_between_members_as_percent_of_their_mean_size": 11.2}, "CCSD(T) against ωB97M-V": {"on_each_member's_sign": {"agree": 9, "disagree": 0}, "on_each_pair's_order": {"agree": 34, "disagree": 0, "too_close_to_tell": 2}, "mean_difference": 0.0978, "mean_absolute_difference_as_percent_of_the_mean_size": 10.2, "mean_absolute_difference_in_changes_between_members_as_percent_of_their_mean_size": 10.9}}}, {"quantity": "the threshold at 0 K of dissociative ionisation, in eV", "methods_and_checks": ["A threshold is the least energy that an electron has to bring for the parts at rest, with no barrier or resonance calculated, and a negative one means that the step gives out energy. Single points in PySCF, in a triple-zeta basis with diffuse functions (quadruple zeta for CCSD(T)), on ωB97X-D3(BJ) structures, with a shared spin–orbit shift and, unless the value is vertical, zero-point energy. A member may never have been made. Each ion has the lowest form that any start reached. Other isomers weren't searched for, and may lie lower. The check that follows covers only the members that are marked as within it. On 16 measured thresholds of dissociative ionisation (of halomethanes, three hydrides and three carbonyls), ωB97M-V is off by a mean of 0.25 eV (2.1%), which passes the limit of 3% that was set beforehand, as do its trends."], "members": [{"member": "e⁻ + TiCpCl2 → TiCpCl⁺ + Cl + 2 e⁻", "ωB97M-V": 11.17, "PBE0-D3(BJ)": 11.15, "r²SCAN-D4": 11.32, "B2GP-PLYP-D3(BJ)": 11.21, "CCSD(T)": 11.33}, {"member": "e⁻ + ZrCpCl2 → ZrCpCl⁺ + Cl + 2 e⁻", "ωB97M-V": 11.38, "PBE0-D3(BJ)": 11.37, "r²SCAN-D4": 11.53, "B2GP-PLYP-D3(BJ)": 11.48, "CCSD(T)": 11.54}, {"member": "e⁻ + HfCpCl2 → HfCpCl⁺ + Cl + 2 e⁻", "ωB97M-V": 11.74, "PBE0-D3(BJ)": 11.67, "r²SCAN-D4": 11.81, "B2GP-PLYP-D3(BJ)": 11.75, "CCSD(T)": 11.77}, {"member": "e⁻ + MoCpCl2 → MoCpCl⁺ + Cl + 2 e⁻", "ωB97M-V": 10.54, "PBE0-D3(BJ)": 10.41, "r²SCAN-D4": 10.51, "B2GP-PLYP-D3(BJ)": 10.37, "CCSD(T)": 10.45}, {"member": "e⁻ + BCpCl2 → BCpCl⁺ (rearranged) + Cl + 2 e⁻", "note": "BCpCl⁺ has 2 new B–C contacts at a bonding distance (1.74 Å). So this value isn't comparable with an intact ion's.", "ωB97M-V": 9.9, "PBE0-D3(BJ)": 9.83, "r²SCAN-D4": 10.0, "B2GP-PLYP-D3(BJ)": 10.01, "CCSD(T)": 10.08}, {"member": "e⁻ + AlCpCl2 → AlCpCl⁺ + Cl + 2 e⁻", "ωB97M-V": 10.69, "PBE0-D3(BJ)": 10.66, "r²SCAN-D4": 10.73, "B2GP-PLYP-D3(BJ)": 10.64, "CCSD(T)": 10.72}, {"member": "e⁻ + GaCpCl2 → GaCpCl⁺ + Cl + 2 e⁻", "ωB97M-V": 10.58, "PBE0-D3(BJ)": 10.61, "r²SCAN-D4": 10.77, "B2GP-PLYP-D3(BJ)": 10.63, "CCSD(T)": 10.63}, {"member": "e⁻ + InCpCl2 → InCpCl⁺ (rearranged) + Cl + 2 e⁻", "note": "InCpCl⁺ has 2 stretched or broken In–C bonds (3.09 Å) and 1 new C–Cl contact at a bonding distance (1.80 Å). So this value isn't comparable with an intact ion's.", "ωB97M-V": 10.44, "PBE0-D3(BJ)": 10.42, "r²SCAN-D4": 10.71, "B2GP-PLYP-D3(BJ)": 10.31, "CCSD(T)": 10.4}, {"member": "e⁻ + SiCpCl2 → SiCpCl⁺ + Cl + 2 e⁻", "ωB97M-V": 10.51, "PBE0-D3(BJ)": 10.53, "r²SCAN-D4": 10.62, "B2GP-PLYP-D3(BJ)": 10.64, "CCSD(T)": 10.7}], "agreement": {"margin": 0.05, "all methods": {"on_each_member's_sign": {"agree": 9, "disagree": 0}, "on_each_pair's_order": {"agree": 28, "disagree": 3, "too_close_to_tell": 5}}, "PBE0-D3(BJ) against ωB97M-V": {"on_each_member's_sign": {"agree": 9, "disagree": 0}, "on_each_pair's_order": {"agree": 32, "disagree": 0, "too_close_to_tell": 4}, "mean_difference": -0.0333, "mean_absolute_difference_as_percent_of_the_mean_size": 0.4, "mean_absolute_difference_in_changes_between_members_as_percent_of_their_mean_size": 8.9}, "r²SCAN-D4 against ωB97M-V": {"on_each_member's_sign": {"agree": 9, "disagree": 0}, "on_each_pair's_order": {"agree": 30, "disagree": 2, "too_close_to_tell": 4}, "mean_difference": 0.117, "mean_absolute_difference_as_percent_of_the_mean_size": 1.1, "mean_absolute_difference_in_changes_between_members_as_percent_of_their_mean_size": 16.0}, "B2GP-PLYP-D3(BJ) against ωB97M-V": {"on_each_member's_sign": {"agree": 9, "disagree": 0}, "on_each_pair's_order": {"agree": 31, "disagree": 0, "too_close_to_tell": 5}, "mean_difference": 0.01, "mean_absolute_difference_as_percent_of_the_mean_size": 0.8, "mean_absolute_difference_in_changes_between_members_as_percent_of_their_mean_size": 19.4}, "CCSD(T) against ωB97M-V": {"on_each_member's_sign": {"agree": 9, "disagree": 0}, "on_each_pair's_order": {"agree": 31, "disagree": 1, "too_close_to_tell": 4}, "mean_difference": 0.0744, "mean_absolute_difference_as_percent_of_the_mean_size": 1.0, "mean_absolute_difference_in_changes_between_members_as_percent_of_their_mean_size": 18.6}}}, {"quantity": "the threshold at 0 K of dissociative attachment, with the electron on what remains, in eV", "methods_and_checks": ["A threshold is the least energy that an electron has to bring for the parts at rest, with no barrier or resonance calculated, and a negative one means that the step gives out energy. Single points in PySCF, in a triple-zeta basis with diffuse functions (quadruple zeta for CCSD(T)), on ωB97X-D3(BJ) structures, with a shared spin–orbit shift and, unless the value is vertical, zero-point energy. A member may never have been made. Each ion has the lowest form that any start reached. Other isomers weren't searched for, and may lie lower. Thresholds of attachment aren't checked against measurements."], "members": [{"member": "e⁻ + TiCpCl2 → TiCpCl⁻ + Cl", "note": "The doublet of TiCpCl⁻ lies too close to its quartet to be sure of its spin.", "ωB97M-V": 3.89, "PBE0-D3(BJ)": 3.78, "r²SCAN-D4": 3.86, "B2GP-PLYP-D3(BJ)": 3.97, "CCSD(T)": 4.01}, {"member": "e⁻ + ZrCpCl2 → ZrCpCl⁻ + Cl", "note": "The methods disagree on the spin of ZrCpCl⁻: the doublet is lower in ωB97M-V, by up to 0.03 eV. The relaxed ZrCpCl⁻ is taken as the quartet in every method.", "ωB97M-V": 4.49, "PBE0-D3(BJ)": 4.21, "r²SCAN-D4": 4.21, "B2GP-PLYP-D3(BJ)": 4.45, "CCSD(T)": 4.36}, {"member": "e⁻ + HfCpCl2 → HfCpCl⁻ + Cl", "ωB97M-V": 4.56, "PBE0-D3(BJ)": 4.62, "r²SCAN-D4": 4.68, "B2GP-PLYP-D3(BJ)": 4.57, "CCSD(T)": 4.42}, {"member": "e⁻ + MoCpCl2 → MoCpCl⁻ + Cl", "ωB97M-V": 2.98, "PBE0-D3(BJ)": 3.17, "r²SCAN-D4": 3.29, "B2GP-PLYP-D3(BJ)": 2.79, "CCSD(T)": 2.81}, {"member": "e⁻ + BCpCl2 → BCpCl⁻ + Cl", "ωB97M-V": 3.33, "PBE0-D3(BJ)": 3.25, "r²SCAN-D4": 3.35, "B2GP-PLYP-D3(BJ)": 3.42, "CCSD(T)": 3.33}, {"member": "e⁻ + AlCpCl2 → AlCpCl⁻ (rearranged) + Cl", "note": "AlCpCl⁻ has 3 stretched or broken Al–C bonds (2.88, 3.09 Å). So this value isn't comparable with an intact ion's.", "ωB97M-V": 2.98, "PBE0-D3(BJ)": 3.03, "r²SCAN-D4": 3.2, "B2GP-PLYP-D3(BJ)": 2.95, "CCSD(T)": 2.97}, {"member": "e⁻ + GaCpCl2 → GaCpCl⁻ (rearranged) + Cl", "note": "GaCpCl⁻ has 3 stretched or broken Ga–C bonds (2.85, 2.86, 3.05 Å). So this value isn't comparable with an intact ion's.", "ωB97M-V": 1.19, "PBE0-D3(BJ)": 1.32, "r²SCAN-D4": 1.41, "B2GP-PLYP-D3(BJ)": 1.27, "CCSD(T)": 1.27}, {"member": "e⁻ + InCpCl2 → InCpCl⁻ + Cl", "ωB97M-V": 0.61, "PBE0-D3(BJ)": 0.64, "r²SCAN-D4": 0.7, "B2GP-PLYP-D3(BJ)": 0.49, "CCSD(T)": 0.54}, {"member": "e⁻ + SiCpCl2 → SiCpCl⁻ (rearranged) + Cl", "note": "SiCpCl⁻ has 2 stretched or broken Si–C bonds (2.73, 3.47 Å). So this value isn't comparable with an intact ion's.", "ωB97M-V": 2.02, "PBE0-D3(BJ)": 2.05, "r²SCAN-D4": 2.1, "B2GP-PLYP-D3(BJ)": 2.03, "CCSD(T)": 2.0}], "agreement": {"margin": 0.05, "all methods": {"on_each_member's_sign": {"agree": 9, "disagree": 0}, "on_each_pair's_order": {"agree": 35, "disagree": 1}}, "PBE0-D3(BJ) against ωB97M-V": {"on_each_member's_sign": {"agree": 9, "disagree": 0}, "on_each_pair's_order": {"agree": 35, "disagree": 0, "too_close_to_tell": 1}, "mean_difference": 0.00222, "mean_absolute_difference_as_percent_of_the_mean_size": 3.7, "mean_absolute_difference_in_changes_between_members_as_percent_of_their_mean_size": 9.7}, "r²SCAN-D4 against ωB97M-V": {"on_each_member's_sign": {"agree": 9, "disagree": 0}, "on_each_pair's_order": {"agree": 35, "disagree": 0, "too_close_to_tell": 1}, "mean_difference": 0.0833, "mean_absolute_difference_as_percent_of_the_mean_size": 5.3, "mean_absolute_difference_in_changes_between_members_as_percent_of_their_mean_size": 11.9}, "B2GP-PLYP-D3(BJ) against ωB97M-V": {"on_each_member's_sign": {"agree": 9, "disagree": 0}, "on_each_pair's_order": {"agree": 35, "disagree": 0, "too_close_to_tell": 1}, "mean_difference": -0.0122, "mean_absolute_difference_as_percent_of_the_mean_size": 2.5, "mean_absolute_difference_in_changes_between_members_as_percent_of_their_mean_size": 6.7}, "CCSD(T) against ωB97M-V": {"on_each_member's_sign": {"agree": 9, "disagree": 0}, "on_each_pair's_order": {"agree": 35, "disagree": 0, "too_close_to_tell": 1}, "mean_difference": -0.0378, "mean_absolute_difference_as_percent_of_the_mean_size": 2.8, "mean_absolute_difference_in_changes_between_members_as_percent_of_their_mean_size": 7.2}}}]}